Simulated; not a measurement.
{"formula": "FeNi", "space_group": "P4/mmm", "property": "pair of antisites", "of": {"defect": "Fe and Ni on each other's sites", "charge": 0}, "method": {"name": "r²SCAN supercell, relaxed in a fixed cell", "program": "dft", "known_error": "It wasn't checked against measurement; in seven tests a larger cell changed it by up to 0.34 eV, and may change it by more where the two atoms aren't neighbours or leave their sites."}, "notes": ["Those differ slightly, which adds to the error of any difference between the runs, and can by itself fail a check.", "Two nearby atoms of unlike elements, from among Fe and Ni, were exchanged in a ferromagnetic supercell of 64 atoms that repeats every 10.0 Å, and all atoms were relaxed in the fixed cell.", "The remaining notes are on the crystal's structure and ground state.", "r²SCAN can give a metal moments that are too large, or that the real one lacks, and can choose the wrong order."], "structure": {"cell": {"a": 2.513, "c": 3.533}, "sites": [["Fe", "1a", 0, 0, 0], ["Ni", "1d", 0.5, 0.5, 0.5]], "relaxed_in": "r²SCAN", "starting_structure": "a measured one from the Crystallography Open Database"}, "values": {"energy_to_exchange_two_nearby_atoms_eV": 0.51}, "ground_state": {"method": "r²SCAN", "program": "dft", "energy_above_hull_meV_per_atom": 0, "magnetic_order": "ferromagnetic"}, "notes_on_the_results": {"notes": ["The pair is Fe–Ni (2.51 Å), whose exchange takes 0.51 eV.", "The mean distance to the atoms that were nearest to each site goes from 2.51 to 2.49 Å with Ni on Fe's site (5 Fe and 7 Ni) and from 2.51 to 2.53 Å with Fe on Ni's site (5 Ni and 7 Fe).", "The exchanged atoms' moments: Ni +0.8 μB, against +0.8 on its own site; Fe +2.9 μB, against +2.9 on its own site. Each is counted in a sphere whose size follows the atom's shortest bond, so part of a change can come from that. It changes the crystal's net moment by +0.35 μB.", "A learned potential (PET-OMat) gave DFT its first guess, and found no other low minimum by pushing the atoms around this pair, leaving aside any in which it goes back."]}, "run_times": {"this_property": ["The learned potential PET-OMat, relaxations of a supercell with an antisite pair (64 atoms, 1 defect position): 23 s on 16 vCPUs (AMD EPYC).", "r²SCAN relaxation in a fixed cell, 2 runs (64 atoms, 3×3×3 k-mesh, spin-polarised, 4 steps): 3.0 min each on 16 vCPUs (AMD EPYC).", "r²SCAN single point (64 atoms, 3×3×3 k-mesh, spin-polarised): 8.3 min on 16 vCPUs (AMD EPYC).", "r²SCAN single point (64 atoms, 3×3×3 k-mesh, spin-polarised): 70 min on 32 vCPUs (Intel Xeon).", "r²SCAN single point, with its SCF unconverged (64 atoms, 3×3×3 k-mesh, spin-polarised): 51 min on 16 vCPUs (AMD EPYC).", "r²SCAN single point, 2 runs (2 atoms, spin-polarised): 6 s (864 k-points) and 14 s (6,144 k-points) on 4 vCPUs (AMD EPYC).", "r²SCAN single point (64 atoms, 192 k-points, spin-polarised): 6.1 min on 32 vCPUs (AMD EPYC).", "Together these used 58 vCPU-hours.", "Its runs, timed or not, include those on the perfect crystal."]}}